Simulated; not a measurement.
{"formula": "PbTiO3", "space_group": "P4mm", "property": "barrier to an ion's migration", "of": {"ion": "Pb", "charge": 2, "mechanism": "vacancy", "path": "the easiest"}, "method": {"name": "r²SCAN in a supercell, on paths from nudged elastic bands in the learned potential PET-MAD", "program": "The DFT code, with UPET 0.3.1 and ASE 3.30 for the paths", "known_error": "For doubly charged ions in crystals without moments we have compared only four barriers with measurements, which plain r²SCAN missed by 0.1 to 0.3 eV, three of them too low."}, "notes": ["The barrier is the least energy, above the lowest form of one isolated vacancy, at which the hops that were found join into an endless path. The energy to make the vacancy, its binding to other defects, and zero-point motion are left out.", "The supercell has 80 atoms and repeats every 10.9 Å, with the crystal's lattice held. The vacancy is made by removing Pb²⁺, against a uniform background charge, so no polaron goes with it.", "The potential's own values and the size corrections come from structures that the learned potential PET-MAD relaxed and DFT didn't. The potential was trained on r²SCAN, and has no notion of charge.", "Each energy has its own size correction, for the strain between the defect and its periodic copies, which the potential finds in a cell of 320 atoms. By a sum over point charges, the charge's interaction with its copies makes the barrier too high by about 0.8 eV divided by the static permittivity, which wasn't calculated.", "Fixed settings of the search for hops, unless a run says otherwise: BFGS relaxes the defect's forms to 0.015 eV/Å or for 150 steps, whichever comes first. A band starts with 5 to 9 images between its ends, and has springs of 1 eV/Å² and the improved tangent. FIRE moves it to 0.3 eV/Å or for 25 steps, and then, with its top image climbing and looser limits for the others, to 0.04 eV/Å or for 80 steps. A band that passes a resting place is split there. A top image that hasn't settled is then moved on its own, by BFGS. A hop is given up if its ends relax to other places, if over 0.12 eV/Å is left on its top image, or if an atom jumps over 2.2 Å between images. In a larger cell BFGS relaxes each form and saddle to 0.01 eV/Å or for 110 steps, with a saddle kept from moving along its band. Any band still running 120 minutes into the search is stopped, and so is any relaxation at 180 minutes.", "Fixed settings of DFT's correction of a hop: it takes up to 10 quasi-Newton steps, which start from the potential's force constants and move no atom over 0.2 Å. They end once the next is predicted to change the energy by under 0.02 eV, or 0.06 after the last that is allowed, and that change is added. A saddle whose first forces reach 0.15 eV/Å (rms) is also tested by a step off it.", "The values leave out spin–orbit coupling.", "The remaining notes are on the crystal's structure and ground state.", "The gap in r²SCAN is typically 20 to 30% too narrow, by our tests."], "caution": "Some of these results are doubtful; see the notes after them.", "values": {"barrier_eV": 2.27, "path_crosses_the_crystal": "in the ab plane", "hops_calculated_in_DFT": [{"between": "two Pb sites", "length_Å": 3.84, "direction": "along a", "saddle_above_the_lowest_form_eV": 2.27}], "neighbours_of_the_moving_ion": {"at_the_limiting_saddle": "4 O at 2.32 to 2.67 Å and 4 Ti at 3.11 to 3.20 Å", "nearest_other_atom_there": "O at 3.24 Å", "nearest_O_there_had_they_not_moved": "1.76 to 2.73 Å", "nearest_O_when_it_is_on_its_lattice_site": "8 at 2.48 to 2.81 Å"}, "size_correction_in_the_barrier_eV": -0.14, "by_the_learned_potential_alone": {"barrier_eV": 2.25, "energies_along_the_limiting_hop_without_size_correction_eV": [0.0, 0.28, 0.98, 1.94, 2.38, 1.87, 0.93, 0.26, 0.0], "limiting_hop_bows_by_Å": 0.2}}, "structure": {"cell": {"a": 3.842, "c": 4.486}, "sites": [["Pb", "1a", 0, 0, 0], ["Ti", "1b", 0.5, 0.5, 0.4515], ["O", "1b", 0.5, 0.5, 0.8396], ["O", "2c", 0.5, 0, 0.3486]], "relaxed_in": "r²SCAN", "starting_structure": "a measured one from the Crystallography Open Database"}, "ground_state": {"method": "r²SCAN", "program": "dft", "energy_above_hull_meV_per_atom": 0, "magnetic_order": "none"}, "notes_on_the_results": {"notes": ["For the vacancy, DFT's energy is that of a structure which the potential relaxed and DFT didn't, since DFT's forces on it were already small.", "On the potential's vacancy and saddle, r²SCAN found forces of 0.06 eV/Å (rms). Relaxing the saddle in r²SCAN moved atoms by up to 0.05 Å. That took 1 step for the saddle.", "Joining hops into one network in all three directions takes 4.99 eV, by a calculation that rests partly on structures which only the potential relaxed.", "In the supercell the potential has 2.38 eV for the saddle that limits its own easiest path, and on the same structures, with no atom moved, a second potential, PET-OMat, has 2.26 eV.", "The search follows a limited number of forms and hops, and can miss a lower path. Of 4 candidate hops, 2 were followed to a saddle.", "The remaining notes are on the crystal's structure and ground state.", "Its cell's c ends 8% longer than in the measured structure from which it began, which is beyond the usual error."]}, "run_times": {"this_property": ["The learned potential PET-MAD, relaxations and nudged elastic bands for a vacancy's hops (79 atoms, at least 2 paths, minima and saddles relaxed again with 319 atoms): 2.5 min on 16 vCPUs (Intel Xeon).", "The learned potential PET-MAD, finite-difference Hessian to precondition DFT's steps, 2 runs (79 atoms): 1.8 to 1.9 min each on 4 vCPUs (AMD EPYC).", "r²SCAN single point, 3 runs (79 atoms, 1 k-point, charged cell): 60 to 63 s each on 4 vCPUs (Intel Xeon), summing to 3.1 min.", "Together these used 67 vCPU-minutes."]}}